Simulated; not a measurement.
{"formula": "Ba6Pt2In", "space_group": "C2/m", "property": "magnetic ground state among collinear orders", "method": {"name": "r²SCAN", "program": "dft", "known_error": "On metals with no moment on V to Ni or in an f shell in our tests, it told rightly whether a magnet has a net moment or is an antiferromagnet in 4 of 7, gave moments to 7 of 18 that have no magnetic order, and made weak magnets' moments several times too large. Its competing phases and elements may have used any of our builds. Put on one zero, their energies agreed within 0.13 meV per atom in nine of ten, but about one magnetic run in fifty ended in another state."}, "notes": ["The moments are spins alone, and a site's is that within a sphere whose radius is about 0.4 of its atom's shortest bond.", "A label such as Ba8 counts that element's sites, in the structure's order.", "The values with spin–orbit coupling rest on a further run, with no atom moved and the spins started along c. All the others leave it out."], "caution": "Some of these results are doubtful; see the notes after them.", "structure": {"cell": {"a": 15.499, "b": 11.88, "c": 15.49, "beta": 93.07}, "sites": [["Ba", "4i", 0.0113, 0, 0.1899], ["Ba", "4i", 0.1903, 0, 0.0187], ["Ba", "4i", 0.3084, 0, 0.4846], ["Ba", "4i", 0.4772, 0, 0.3088], ["Ba", "8j", 0.088, 0.3394, 0.0894], ["Ba", "8j", 0.0889, 0.1588, 0.588], ["Ba", "8j", 0.1505, 0.244, 0.3484], ["Ba", "8j", 0.1573, 0.2675, 0.8445], ["Pt", "4g", 0, 0.124, 0], ["Pt", "4h", 0, 0.3743, 0.5], ["Pt", "4i", 0.0994, 0, 0.4004], ["Pt", "4i", 0.4107, 0, 0.0889], ["In", "4i", 0.2376, 0, 0.2585], ["In", "4i", 0.2478, 0, 0.7506]], "relaxed_in": "r²SCAN", "starting_structure": "a calculated one from the Alexandria database"}, "values": {"magnetic_order": "ferromagnetic", "kind_of_order_is_decided_in_this_method": true, "net_moment_μB_per_formula_unit": 0.65, "magnetisation_T": 0.021, "site_moments_μB": {"Ba8": 0.05, "Ba3": -0.04, "Ba4": 0.04, "Ba1": 0.04, "In2": 0.06}, "spin_polarisation_at_fermi_level_percent": -9, "with_spin_orbit": {"net_spin_moment_μB_per_formula_unit": 0.64}, "without_it_on_the_same_k_points": {"net_spin_moment_μB_per_formula_unit": 1.09}, "list_of_orders": [{"order": "parallel spins with another filling of the orbitals", "energy_meV_per_magnetic_atom": -9.1}, {"order": "no moments", "energy_meV_per_magnetic_atom": -0.7}, {"order": "parallel spins", "energy_meV_per_magnetic_atom": 0}]}, "ground_state": {"method": "r²SCAN", "program": "dft", "energy_above_hull_meV_per_atom": 51}, "notes_on_the_results": {"notes": ["By their coarse meshes of k-points, the list's energies can be several meV off.", "The polarisation is averaged over about 0.1 eV, and is negative since it favours the minority spin.", "The crystal's relaxation began in space group Immm with 18 atoms in the primitive cell, and didn't keep that symmetry.", "DFT often gives a metal weak moments that the real one lacks, so this one's may not be real.", "This is the lowest state found from six collinear starts. The list's distances and energies, per magnetic atom, are from rougher runs with fewer k-points, on the structure to which parallel spins first relaxed. The lowest of them is this state. The atoms that count as magnetic here are 5/12 of the Ba and half of the In.", "Parallel spins gain 10.0 meV per magnetic atom by a distortion that changes the crystal's symmetry, to which an opposed start led. No other order was obtained there, so none is compared with it.", "Its states at the Fermi level have no value with spin–orbit coupling, since the ground state and the further runs with it and without it don't all have the same net moment, which may or may not be the coupling's doing."]}}